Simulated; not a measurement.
{"property": "adsorption energy", "adsorbate": "Sn(NMe2)4", "adsorbate_name": "tetrakis(dimethylamido)tin", "adsorbate_formula": "C8H24N4Sn", "surface": "bare C54-TiSi₂(001)", "series": ["Adsorption of the compounds M(NMe2)4 on bare C54-TiSi₂(001), changing the central atom M", "Adsorption of Sn(NMe2)4 on bare silicides and aluminides, changing the compound"], "definition": "The energy of the slab with one adsorbate, less those of the relaxed clean slab and the free adsorbate, so that a negative one means binding. It has no zero-point, thermal or spin–orbit term.", "method": "Plane-wave PAW DFT, with a dipole correction and Gaussian smearing of 0.2 eV, extrapolated to none. r²SCAN+rVV10 relaxed the slabs at a cutoff of 570 eV with a shifted 2×2 mesh, and their energies are single points with a Γ-centred 3×3 mesh. rev-vdW-DF2, vdW-DF2 and optB88-vdW each relaxed the lowest structure and its references again, with no search of its own (so a looser form may be lower in it) and with the slab scaled to its own lattice, at 510 eV (570 for vdW-DF2 and optB88-vdW). The free adsorbate is in a box, at Γ with 0.01 eV of smearing, relaxed from a conformer that the learned potential OrbMol chose. The DFT code's cutoffs are the middle of a smooth edge, and its single points have its search for lower electronic states. The slab's runs have no spin.", "slab": "The slab was cut from the bulk crystal, with 4 atomic layers. The lowest 2 are held at the bulk's places. Its cell has 32 Ti and 64 Si, and one adsorbate on one side, which is 0.64 per nm².", "search": "The learned potential PET-MAD with D3 and another learned potential proposed poses from 240 starts and 48 further moves. DFT took a few steps in 14 trials, and went on to relax 2. The search was for the whole molecule, and didn't look for its reactions, whose products may lie much lower. Starts were put in contact, so a barrier may lie between the gas and a structure here.", "known_errors": "This sort of face wasn't checked against measurements. On others r²SCAN+rVV10 mostly bound small adsorbates too strongly, with mean errors of 23% for atoms, radicals and CO on bare metals, 31% for other molecules there and 41% on bare conducting compounds. Against the RPA on its own structures, on Cu, Ru, Mo and TiN, r²SCAN+rVV10 bound molecules more strongly by 0.42 eV on average (44%, in 38 cases), and atoms and radicals by 0.45 eV (12%, in 17). rev-vdW-DF2 did so by 21% and 13%. In 70 random cases, two searches that were at least as thorough as this one differed by over 0.05 eV in five (by up to 1.2 eV, or about 50%), and in a sixth only one of them found a minimum with the molecule whole. So a lower structure is missed in a few per cent or more. In 25 cases, 1.3 to 2 times the area moved the energy by 0.02 eV on average (1%), and 0.19 at most. On ten metallic faces two more held layers moved CO's and O's energies by 0.06 eV on average (2%), and by 0.13 at most.", "notes": ["This four-layer slab takes a slight (2×1) distortion, which is calculated and not a measured one.", "The energies here count from a higher, metastable form."], "doubts": ["Some of these results are doubtful; see the notes after them."], "adsorption_energy_eV": {"r²SCAN+rVV10": -3.55, "rev-vdW-DF2": null, "vdW-DF2": null, "optB88-vdW": null}, "why_null": {"rev-vdW-DF2": "It didn't keep this form in that functional. It is split into C4H12N2Sn (bonded to the surface's Si) and 2 × C2H6N (bonded to the surface's Ti). Within the adsorbate 2 Sn–N bonds opened.", "vdW-DF2": "The slab doesn't keep its form in that functional, where atoms of the clean one moved by up to 1.0 Å.", "optB88-vdW": "The slab doesn't keep its form in that functional, where atoms of the clean one moved by up to 1.2 Å."}, "lower_product_from_another_start": {"about": "So in r²SCAN+rVV10 the whole adsorbate is at best metastable. The barrier to this wasn't calculated and may be high, and other products may lie lower.", "binding": "It is split into C2H6NSn (bonded to the surface's Si and Ti), 2 × C2H6N (bonded to the surface's Ti) and C2H6N (bonded to the surface's Si). Within the adsorbate 3 Sn–N bonds opened. Within the slab 3 Si–Ti and 1 Si–Si bonds opened and 1 Si–Ti and 1 Si–Si bonds formed.", "energy_from_the_same_zero_eV": {"r²SCAN+rVV10": -4.84, "rev-vdW-DF2": -4.88, "vdW-DF2": null, "optB88-vdW": null}, "why_null": {"vdW-DF2": "The slab doesn't keep its form in that functional, where atoms of the clean one moved by up to 1.0 Å.", "optB88-vdW": "The slab doesn't keep its form in that functional, where atoms of the clean one moved by up to 1.2 Å."}}, "in_r²SCAN+rVV10": {"geometry": {"about": "A bond here is a distance within 0.4 Å of the sum of two covalent radii, or 0.3 Å with H.", "binding": "2 of its N are each bonded to 1 Ti of the surface; its Sn is bonded to 2 Si of the surface.", "bonds_to_the_surface": {"adsorbate N (which had bonds to 2 C and 1 Sn) to surface Ti": {"ang": [2.06, 2.06], "bond_index_ICOBI": [0.6, 0.6]}, "adsorbate Sn (which had bonds to 4 N) to surface Si": {"ang": [2.79, 2.79], "bond_index_ICOBI": [0.48, 0.48]}}, "height_of_its_lowest_N_over_the_outermost_Si_and_Ti_ang": 2.24, "its_most_changed_bonds_free_and_adsorbed_ang": {"Sn–N": [[2.033, 2.505], [2.033, 2.502], [2.033, 2.076], [2.033, 2.076]], "C–N": [[1.45, 1.466], [1.451, 1.466], [1.451, 1.438], [1.451, 1.438]], "C–H": [[1.091, 1.102], [1.102, 1.093], [1.098, 1.107], [1.098, 1.107]]}, "largest_move_in_the_slab_but_for_H_ang": {"Ti": 0.25}, "shortest_distance_to_its_periodic_images_ang": 4.26}, "parts_of_the_energy_eV": {"straining_the_slab": 0.58, "straining_the_adsorbate": 2.91, "between_its_periodic_images_without_the_slab": -0.01, "joining_the_two_in_those_shapes": -7.03}, "rVV10's_term_within_the_whole_eV": -1.04, "bader_charges_e": {"net_on_the_adsorbate's_atoms": -0.67, "at_its_closest_bonds_before_and_after": {"adsorbate N (which had bonds to 2 C and 1 Sn)": [-1.24, -1.23], "surface Ti": [1.23, 1.43], "adsorbate Sn (which had bonds to 4 N)": [2.14, 1.59], "surface Si": [-0.58, -0.62]}}, "dipole_of_the_free_adsorbate_debye": 0.0, "work_function_clean_and_covered_eV": [3.84, 3.58], "d_band_centre_of_the_clean_site_from_the_fermi_level_eV": {"Ti": 0.96}, "structure": {"about": "In Å, from the slab's nearest atom, with z along the outward normal.", "cell_ang": [[12.547, 0.0, 0.0], [-1.763, 12.492, 0.0], [0.0, 0.0, 30.0]], "adsorbate": ["Sn -0.43 -2.35 2.18", "C -0.80 0.85 2.83", "N 0.17 0.08 2.05", "C 1.49 0.30 2.65", "H -0.53 1.92 2.81", "H -0.83 0.51 3.87", "H -1.80 0.76 2.41", "H 2.20 -0.46 2.34", "H 1.43 0.29 3.74", "H 1.89 1.29 2.36", "C -2.34 -4.99 2.65", "N -1.02 -4.77 2.05", "C -0.05 -5.54 2.83", "H -3.05 -4.23 2.34", "H -2.28 -4.98 3.74", "H -2.74 -5.98 2.36", "H -0.32 -6.61 2.82", "H 0.95 -5.45 2.42", "H -0.02 -5.20 3.87", "C -3.19 -1.41 3.27", "N -1.92 -2.00 3.58", "C -1.96 -2.68 4.85", "H -4.02 -2.15 3.28", "H -3.46 -0.63 4.00", "H -3.19 -0.94 2.28", "H -1.98 -1.97 5.69", "H -1.09 -3.32 4.99", "H -2.86 -3.31 4.94", "C 2.35 -3.28 3.27", "N 1.07 -2.69 3.57", "C 1.11 -2.01 4.85", "H 2.34 -3.75 2.28", "H 2.61 -4.06 3.99", "H 3.17 -2.54 3.28", "H 0.24 -1.37 4.98", "H 2.01 -1.38 4.94", "H 1.13 -2.72 5.68"], "nearest_atoms_of_the_slab": ["Ti 0.00 0.00 0.00", "Ti -0.85 -4.69 0.00", "Si 2.85 -0.72 -0.27", "Si -3.70 -3.97 -0.27", "Si -2.00 -1.99 -0.10", "Si 1.15 -2.71 -0.10", "Si 1.79 2.35 -0.25", "Si -2.64 -7.04 -0.25", "Si -2.82 0.48 -0.24", "Si 1.97 -5.17 -0.24", "Ti 3.78 -3.12 -0.25", "Ti -4.63 -1.57 -0.25", "Si -0.77 2.51 -0.23", "Si -0.08 -7.20 -0.23", "Ti 4.44 1.63 -0.24", "Ti -5.29 -6.32 -0.24", "Si -5.38 1.14 -0.14", "Si 4.54 -5.83 -0.14", "Ti -3.48 3.06 -0.22", "Ti 2.63 -7.75 -0.22"]}}, "orbital_levels_from_the_vacuum_eV": {"about": "An empty level within 1.2 eV of the vacuum is left out.", "r²SCAN+rVV10": {"free_adsorbate": {"highest_filled": -4.72}}}, "notes_on_the_results": {"doubts": ["It counts as whole, but has 2 Sn–N bonds stretched by over 18%, and so has gone part of the way to a reaction."]}, "runs_below": "They are those on the slab with its adsorbate, and any that ran out of memory. The references' had like inputs, and are left out with their warnings. The first steps were stopped after six on purpose, which the DFT code can call a failure.", "run_times": ["run in the DFT code that needed more memory: 44 s on 8 vCPUs (AMD EPYC).", "relaxations with a learned potential, and not DFT (133 atoms): 37 s on one shared H100.", "search for poses with the learned potential PET-MAD-S 1.6.0 and D3 (133 atoms): 2,754 s on 16 vCPUs (AMD EPYC).", "r²SCAN+rVV10 first steps from several poses in the DFT code, 4 runs (133 atoms): 580 to 2,263 s each on 8 vCPUs (AMD EPYC, Intel Xeon).", "r²SCAN+rVV10 relaxation, 2 runs (133 atoms): 509 to 1,352 s each on 8 vCPUs (AMD EPYC).", "r²SCAN+rVV10 single point, 2 runs (133 atoms): 467 to 976 s each on 16 vCPUs (Intel Xeon).", "rev-vdW-DF2 relaxation, 2 runs (133 atoms): 316 to 394 s each on 8 vCPUs (AMD EPYC).", "rev-vdW-DF2 single point, 2 runs (133 atoms): 61 to 65 s each on 16 vCPUs (AMD EPYC).", "vdW-DF2 relaxation, 2 runs (133 atoms): 1,826 to 3,662 s each on 8 vCPUs (Intel Xeon).", "vdW-DF2 single point, 2 runs (133 atoms): 97 to 269 s each on 16 vCPUs (AMD EPYC, Intel Xeon).", "optB88-vdW relaxation, 2 runs (133 atoms): 1,593 to 2,936 s each on 8 vCPUs (AMD EPYC, Intel Xeon).", "optB88-vdW single point, 2 runs (133 atoms): 89 to 92 s each on 16 vCPUs (AMD EPYC)."]}